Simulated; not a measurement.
{"formula": "Sr2CoTeO6", "space_group": "P2_1/c", "property": "electronic permittivity and Born charges", "method": {"name": "HSE06 perturbation theory, with the ions held, on the structure from r²SCAN+U (U = 2.3 eV on Co), in its magnetic order and averaged over that order's domains", "program": "dft", "known_error": "In our tests of HSE06 on 15 magnetic insulators, beside four in which it gave no value or didn't finish, the electronic permittivity was typically 6% from the measured one, and no crystal's mean error was much over 10%, except in two compounds of Eu, whose values were 20 and 51% too high."}, "notes": ["The indices and the reflectance, at normal incidence, hold well below the gap and above the vibrations, and the polarisability is by Clausius and Mossotti's relation. A single permittivity is a mean over directions, and the single index and the reflectance follow from the mean electronic permittivity. The principal indices are listed lowest first, and the birefringence is their spread.", "Tensors have x along a and y in the plane of a and b, and a Born tensor is that of the atom at its site's listed position, with a row for each direction of the field. An element's sites are numbered in the structure's order.", "The structure's stability wasn't tested in HSE06.", "The values leave out spin–orbit coupling.", "The remaining notes are on the crystal's structure and ground state.", "In our tests on oxides, the gap in r²SCAN with a U missed measured ones by 0.5 eV on average, and was about as often too wide as too narrow.", "r²SCAN+U can choose the wrong magnetic order, or give one to a crystal that really has none."], "structure": {"cell": {"a": 5.654, "b": 5.622, "c": 9.744, "beta": 125.37}, "sites": [["Sr", "4e", 0.2533, 0.0151, 0.7503], ["Co", "2a", 0, 0, 0], ["Te", "2d", 0.5, 0, 0.5], ["O", "4e", 0.2047, 0.0064, 0.261], ["O", "4e", 0.269, 0.7174, 0.0293], ["O", "4e", 0.3143, 0.2374, 0.0295]], "relaxed_in": "r²SCAN+U (U = 2.3 eV on Co)", "starting_structure": "a calculated one from the Materials Project"}, "values": {"electronic_permittivity": 3.78, "refractive_index": 1.95, "principal_refractive_indices": [1.942, 1.944, 1.95], "birefringence": 0.007, "reflectance_below_the_gap": 0.103, "electronic_polarisability_Å3_per_formula_unit": 14.5, "electronic_permittivity_tensor": [[3.8, 0, 0], [0, 3.77, 0], [0, 0, 3.78]], "born_charges_e": [{"site": "Sr", "mean": 2.54, "tensor": [[2.59, -0.08, -0.04], [-0.08, 2.52, 0.01], [0.04, 0.02, 2.52]]}, {"site": "Co", "mean": 2.59, "tensor": [[2.56, -0.08, 0.15], [0.06, 2.62, 0.08], [-0.13, 0.09, 2.6]]}, {"site": "Te", "mean": 5.05, "tensor": [[5.05, -0.1, -0.2], [0.08, 5.03, -0.03], [0.15, -0.03, 5.07]]}, {"site": "O1", "mean": -2.12, "tensor": [[-1.77, -0.01, -0.09], [-0.03, -1.7, 0.01], [-0.14, 0.02, -2.9]]}, {"site": "O2", "mean": -2.12, "tensor": [[-2.38, 0.56, 0.06], [0.61, -2.27, -0.06], [0.04, -0.04, -1.72]]}, {"site": "O3", "mean": -2.12, "tensor": [[-2.25, -0.58, 0.1], [-0.59, -2.38, 0.08], [0.05, 0.06, -1.73]]}]}, "ground_state": {"method": "r²SCAN+U", "program": "dft", "energy_above_hull_meV_per_atom": 0, "magnetic_order": "antiferromagnetic"}, "run_times": {"this_property": ["HSE06 single point (40 atoms, 12 k-points, spin-polarised): 26 min on 16 vCPUs (AMD EPYC).", "HSE06 DFPT permittivity and Born charges with their ground state (40 atoms, 12 k-points, spin-polarised): 35 min on 32 vCPUs (AMD EPYC).", "Together these used 26 vCPU-hours."]}}